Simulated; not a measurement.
{"formula": "Cs2Ba3(P2O7)2", "space_group": "P2_12_12_1", "property": "the gap and the moments in a hybrid functional", "method": {"name": "a hybrid functional, starting from the crystal as relaxed in r²SCAN", "program": "dft", "settings": {"hybrid": "B3LYP"}, "run_in": "B3LYP", "as_run": ["The DFT code calculated the crystal as relaxed in r²SCAN, with no atom moved, in B3LYP, which has 20% exact exchange at every range, with parameters fitted to molecules."], "in_general": "Bands and any moments are made self-consistent in the hybrid from the ground state's magnetic order, with atoms held and without spin–orbit coupling. The less a crystal screens, the more exact exchange it needs. In our tests against 125 nonmagnetic solids' measured gaps, HSE06 was mostly nearer where PBE0 gave under 5 eV, which averaged 0.5 too wide. PBE0 was nearer above. Beyond 6.5 eV both fell short. The DFT code gives the levels and the moments, and our own scripts find the band edges among them."}, "notes": ["The DFT code calculated the crystal as relaxed in r²SCAN, with no atom moved, in B3LYP, which has 20% exact exchange at every range, with parameters fitted to molecules."], "values": {"band_gap_by_B3LYP_in_eV": 6.9}, "structure": {"cell": {"a": 9.017, "b": 9.641, "c": 18.807}, "sites": [["Cs", "4a", 0.0825, 0.1936, 0.127], ["Cs", "4a", 0.2288, 0.6663, 0.8285], ["Ba", "4a", 0.0644, 0.0309, 0.508], ["Ba", "4a", 0.0842, 0.1464, 0.8854], ["Ba", "4a", 0.2501, 0.6671, 0.1631], ["P", "4a", 0.0197, 0.8731, 0.0109], ["P", "4a", 0.1058, 0.9564, 0.714], ["P", "4a", 0.1195, 0.9558, 0.2951], ["P", "4a", 0.2153, 0.5902, 0.4936], ["O", "4a", 0.0034, 0.4832, 0.7254], ["O", "4a", 0.0318, 0.3076, 0.5585], ["O", "4a", 0.0361, 0.4877, 0.2299], ["O", "4a", 0.0463, 0.7649, 0.0681], ["O", "4a", 0.0886, 0.8145, 0.6809], ["O", "4a", 0.1139, 0.0735, 0.6598], ["O", "4a", 0.1162, 0.7156, 0.5045], ["O", "4a", 0.1173, 0.4655, 0.458], ["O", "4a", 0.1475, 0.9936, 0.3728], ["O", "4a", 0.1451, 0.9767, 0.0012], ["O", "4a", 0.1661, 0.3898, 0.9369], ["O", "4a", 0.1761, 0.8095, 0.2803], ["O", "4a", 0.2202, 0.4657, 0.0626], ["O", "4a", 0.2284, 0.0584, 0.2499]], "relaxed_in": "r²SCAN", "starting_structure": "a measured one from the Crystallography Open Database"}, "notes_on_the_results": {"notes": ["Band gap (B3LYP): 6.90 eV, direct, at Γ. The valence bands are as high at the zone-boundary point k = (0, 0, 0.5), to within 0.01 eV. r²SCAN's own gap is 5.53 eV, and direct. Here k is in the reciprocal axes of the conventional cell."]}, "run_times": {"this_calculation": ["B3LYP single point with band energies (92 atoms, 4 k-points, bands at 1 k-point): 3.1 min on 32 vCPUs (Intel Xeon)."]}}